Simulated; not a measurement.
{"property": "capture of carriers at a defect's level", "host": "monoclinic HfO₂", "formula": "HfO2", "space_group": "P2_1/c", "defect": "N on a site of O next to Sc on a site of Hf", "symbol": "N_O–Sc_Hf", "level": "(+3/+2)", "lies_on": "site 2 of O's 2 kinds (3 Hf at a mean 2.08 Å in the crystal)", "method": "Every value is calculated by DFT, and not measured, in our plane-wave PAW DFT code. Each is under its method's name: the screened hybrid HSE06; DD-r²SCAN, which is r²SCAN with a share of 1/ε∞ = 0.22 of unscreened exact exchange; the middle-range hybrid HISS; or plain r²SCAN, whose gap is too narrow. The cell has 144 sites, on r²SCAN's lattice, with one mean-value k-point and smooth cutoffs centred on 510 eV (HSE06 and HISS) and 540 eV (DD-r²SCAN and r²SCAN). Each charge's start came from a search of many sites, shapes and spins in r²SCAN and HSE06, on an earlier build. HSE06 relaxed those starts. To find two states that a downhill path joins, one charge's structure is then given the other charge and relaxed. Each method relaxed both states at those spins, and followed each along the line through the minima, with closed shells kept unpolarised. Lower electronic states were searched for at both minima's structures, and not at the other points. The points take a looser SCF tolerance than the default, which moved a test's energy by under 0.2 meV. Where the carrier leaves its orbital on the defect, the difference of the two curves is extended as a straight line. Levels have Kumagai and Oba's correction (Phys. Rev. B 89, 195205), and count from that method's own band edges. The ions beyond the cell are added, as a second vibration that a point charge displaces, to the relaxation energies, Huang–Rhys factors, light, barriers and cross-sections. Cross-sections follow Alkauskas, Yan and Van de Walle (Phys. Rev. B 90, 075202), on each method's anharmonic curves. All take HSE06's electron–phonon coupling with the bands within 26 meV of the edge, uncorrected for the cell's charge, and a point charge's Sommerfeld factor at HSE06's harmonic mean mass. That analysis is by our own code. There is no spin–orbit coupling, dispersion term, vibrational entropy or narrowing of the gap by vibrations.", "lab_check": {"result": "This kind missed most of the marks that were set before it was compared with measurements. Only its levels passed. The figures are HSE06's, mostly for Si, Ge and GaN, and no gate oxide or silicon nitride was checked.", "levels": "Passed in HSE06 and DD-r²SCAN, and missed in the other two. 55 of 57 were found, and missed by 0.13 eV on average (10% of the gap), and by up to 0.67. DD-r²SCAN's missed by 0.13, HISS's by 0.18 and r²SCAN's by 0.28. Differences within a host missed by 0.14 eV, which is 90% of their mean size, though those over 0.2 eV had the right sign in 93% of pairs. The only three in oxides (Ga₂O₃ and ZnO) were all about 0.4 eV too shallow (34 to 71% of their depth). HSE06's gaps of GaN and AlN are 8% too narrow, and the other hybrids' 5 to 16% too wide. Oxides' gaps may be further off.", "relaxation_energies": "Missed. 20 were too large by 0.17 eV on average (53% of the measured mean), as an offset and not a factor, and the other hybrids' were larger still. In GaN about 0.07 eV of that comes from how the measured ones are defined. Changes within a host were good to 28%, and those over 0.1 eV had the right sign in 96% of pairs. Ten phonon energies were 37% too low, largely as they leave out the ions beyond the cell.", "light": "Missed. All 16 energies were too low, by 0.45 eV on average (17%; DD-r²SCAN's missed by 12% and HISS's by 11%) and by up to 1.3 in ZnO, though changes over 0.2 eV within a host all had the right sign. Ten widths in GaN were within 11% on average, but their order was unreliable.", "cross_sections": "Missed badly. 30 of 44 got a value. The 16 that release under three times their relaxation energy were off by a median factor of 10, and by up to 10⁵. The other 14 were off by a median factor of about 6,000, and by up to 10¹⁰ or more, nearly all too low, as were all 7 at attractive centres.", "barriers": "Missed. The cross-sections' own had a value for only 11, which missed by 0.02 eV on average, or as much as their size. Of the 16 classical barriers on the curves, 8 were under 0.1 eV, and the rest were 0.12 to 2.3 eV. So a high barrier or a small cross-section here doesn't show that the real capture is slow."}, "known_error": "A random sample, of 69 levels of 25 defects, was repeated in HSE06 in a cell about twice as large, at one k-point. In gaps over 2 eV the levels moved by 0.3% of the gap on average, the relaxation energies by 1.5% of their mean and the barriers by 5% of theirs. In narrower gaps those were 1.3%, 7% and 27%, the last mostly in a few cases. Cross-sections typically moved under twofold, but at worst by over 10⁵ (in Ge). By the later, fuller set of those repeats, about one in nine distances between the minima, and one in seven Huang–Rhys factors, moved by 10% or more. Searching 26 crossings in all coordinates changed their barriers by about 20% of their mean, and lowered 5 by over 0.1 eV. In a small cell, VASP's HSE06 repeated 172 sums of the two relaxation energies to 0.3% of their mean in the wider gaps, and to 0.5% in the narrower. In one more it ended in another electronic state, and was 55% higher. A barrier that rests on an extended curve is rough. Searching 61 defects again, with three times the random moves, found a lower state at 7 of their 183 stable charges (4%).", "definitions": "Q is the mass-weighted distance along the straight line from the higher charge's minimum (x = 0) to the lower's (x = 1). A charge's relaxation energy is its energy at the other's structure above its own minimum. Its phonon energy is from the cell's curvature along Q about that minimum, and its Huang–Rhys factor counts the phonons in its relaxation. A barrier on the curves is the least classical energy at which the two states meet, with the carrier at its band's edge. Tunnelling or a crossing off the line can make a real activation energy far lower, and a repulsive centre's field adds to it. Marcus's is (released − λ)²/4λ, for the mean relaxation energy λ, where the two are within twofold. A capture is inverted if it releases more than the final charge's relaxation energy. Light's energies are vertical ones, between the level and that band's edge. They're given where they lie in the gap and both charges keep the carrier on the defect, and don't show that it glows. A width is at half height, for a Gaussian. It takes one vibration along the line for all those in the cell, and so is narrower than they would give wherever soft and stiff ones both take part. A cross-section is for direct capture by many phonons alone, into one final structure, and is the coefficient over √(3kT/m), with the density-of-states mass. It leaves out capture through excited or hydrogen-like states, other vibrations, Auger capture and light, so a real one can be far larger. The carrier is taken to be in its band, though many oxides trap holes by themselves. A host's atom between the sites, with an empty site beside it, has sometimes just swung aside by about 1 Å, with its bonds whole. A small v is a vacancy.", "notes_with_values_in_HSE06_unless_they_name_another_method": ["In this host HSE06 traps a hole with no defect, about 0.11 eV from its band's edge. So a defect binds one only by as much as its level is deeper than that.", "Some of these results are doubtful; see the notes after them."], "band_gap_eV": {"HSE06": 5.72, "DD-r²SCAN": 6.58, "HISS": 6.58, "r²SCAN": 4.59}, "level_above_valence_band_eV": {"HSE06": 1.3, "DD-r²SCAN": 1.74, "HISS": 1.8, "r²SCAN": 0.54}, "distance_between_the_minima_u½Å": {"HSE06": 2.64, "DD-r²SCAN": 2.65, "HISS": 2.66, "r²SCAN": 2.55}, "longest_move_of_an_atom_Å": {"HSE06": 0.14, "DD-r²SCAN": 0.14, "HISS": 0.14, "r²SCAN": 0.13}, "part_of_each_relaxation_energy_from_ions_beyond_the_cell_eV": 0.28, "states": [{"charge": 3, "net_spin_μB": 1, "structure_in_HSE06": "One Sc lies 0.49 Å from a 7-fold site of Hf, with 6 O at 1.98 to 2.46 Å and 1 N at 2.22 Å. One N lies between the sites, with 2 O at 1.34 Å, 1 Sc at 2.22 Å and 2 Hf at 2.43 to 2.74 Å. A 3-fold site of O is empty, 2.43 Å from the Sc and 1.11 Å from the N. Those two atoms are 2.22 Å apart. Of the host's other atoms, these have drawn apart: Hf–O from 2.04 to 2.79 Å.", "relaxation_is_a_rough_one_from_an_extended_curve_in": "r²SCAN", "relaxation_energy_eV": {"HSE06": 1.39, "DD-r²SCAN": 1.45, "HISS": 1.52, "r²SCAN": 1.19}, "phonon_energy_meV": {"HSE06": 36, "DD-r²SCAN": 37, "HISS": 38, "r²SCAN": 36}, "Huang_Rhys_factor": {"HSE06": 34.0, "DD-r²SCAN": 35.0, "HISS": 36.0, "r²SCAN": 29.0}}, {"charge": 2, "net_spin_μB": 0, "structure_in_HSE06": "One Sc lies 0.37 Å from a 7-fold site of Hf, with 6 O at 2.02 to 2.42 Å and 1 N at 2.06 Å. A 3-fold site of O is empty, 2.33 Å from the Sc and 1.00 Å from the N. Those two atoms are 2.06 Å apart.", "relaxation_energy_eV": {"HSE06": 1.47, "DD-r²SCAN": 1.53, "HISS": 1.58, "r²SCAN": 1.36}, "phonon_energy_meV": {"HSE06": 38, "DD-r²SCAN": 39, "HISS": 40, "r²SCAN": 38}, "Huang_Rhys_factor": {"HSE06": 34.0, "DD-r²SCAN": 35.0, "HISS": 36.0, "r²SCAN": 32.0}}], "electron_capture": {"reaction": "N_O–Sc_Hf(+3) + e⁻ → N_O–Sc_Hf(+2)", "centre": "attractive", "energy_released_eV": {"HSE06": 4.42, "DD-r²SCAN": 4.84, "HISS": 4.77, "r²SCAN": 4.04}, "Marcus's_barrier_eV": {"HSE06": 1.56, "DD-r²SCAN": 1.88, "HISS": 1.67, "r²SCAN": 1.5}, "emitted_light_eV": {"HSE06": 2.95, "DD-r²SCAN": 3.31, "HISS": 3.19, "r²SCAN": 2.68}, "its_width_at_0_K_eV": {"HSE06": 0.61, "DD-r²SCAN": 0.62, "HISS": 0.64, "r²SCAN": 0.59}, "absorbed_light_that_frees_the_carrier_eV": {"DD-r²SCAN": 6.3, "HISS": 6.29}, "doubts_on_the_cross_section": "In HSE06 the capture releases over three times its relaxation energy, where one vibration gives far too little, and other routes usually take over. The coupling along the line is very weak, as it is where symmetry forbids it, so other vibrations, or a band just past the edge, may carry the capture. An attractive centre often captures much faster through its hydrogen-like states.", "direct_multiphonon_cross_section_at_300_K_cm²": {"HSE06": "under 1e-24", "DD-r²SCAN": "under 1e-24", "HISS": "under 1e-24", "r²SCAN": "under 1e-24"}, "in_HSE06": {"coupling_eV_per_u½Å": 0.0029, "coupling_taken_at": "N_O–Sc_Hf(+2)", "Sommerfeld_factor_at_300_K": 31.0}}, "hole_capture": {"reaction": "N_O–Sc_Hf(+2) + h⁺ → N_O–Sc_Hf(+3)", "centre": "repulsive", "energy_released_eV": {"HSE06": 1.3, "DD-r²SCAN": 1.74, "HISS": 1.8, "r²SCAN": 0.54}, "barrier_rests_on_an_extended_curve_in": "DD-r²SCAN", "barrier_on_the_curves_eV": {"HSE06": 0.0, "DD-r²SCAN": 0.02, "HISS": 0.01}, "Marcus's_barrier_eV": {"HSE06": 0.0, "DD-r²SCAN": 0.01, "HISS": 0.01, "r²SCAN": 0.11}, "emitted_light_eV": {"DD-r²SCAN": 0.28, "HISS": 0.28}, "absorbed_light_that_frees_the_carrier_eV": {"HSE06": 2.77, "DD-r²SCAN": 3.27, "HISS": 3.39, "r²SCAN": 1.9}, "no_cross_section": "No usable electron–phonon coupling was obtained."}, "agreement_between_methods": {"the_level_lies": {"in the gap's lower half": "HSE06, DD-r²SCAN, HISS and r²SCAN"}, "the_lower_barrier_on_the_curves_is": {"the hole's": "HSE06, DD-r²SCAN, HISS and r²SCAN"}, "the_electron's_capture_is": {"inverted": "HSE06, DD-r²SCAN, HISS and r²SCAN"}, "the_hole's_capture_is": {"not inverted": "HSE06 and r²SCAN", "inverted": "DD-r²SCAN and HISS"}, "range_of_λ_among_the_hybrids_as_percent_of_its_mean": 8}, "atoms_in_HSE06": {"orbital_that_takes_the_carrier": "By Löwdin's projections at x = 0.5 and one k-point, which can make like atoms differ, it has 45% on N1 (mostly p), 16% on O2 (mostly p), 14% on O1 (mostly p) and 10% on Sc1 (mostly d), and 1% on the half of the atoms that is furthest from the defect.", "bonds_and_near_distances_that_change_most_Å_from_+3_to_+2": ["Hf3–O1 2.451 → 2.273", "Sc1–N1 2.217 → 2.056", "Hf4–O1 2.788 → 2.639", "O1–N1 1.338 → 1.442", "O2–N1 1.345 → 1.447", "Hf1–N1 2.428 → 2.347"], "columns": "atom | place at x = 0, in Å from the defect's middle | move to x = 1, in Å | moments at x = 0 and 1, in μB | Bader charges likewise", "nearest_atoms": ["Sc1 | -1.17 -0.94 0.13 | 0.11 0.04 -0.01 | 0.05 0.00 | 2.11 2.09", "N1 | 0.71 0.20 0.41 | -0.05 0.01 -0.12 | 0.47 0.00 | 0.10 -0.26", "O1 | 0.98 -1.09 0.17 | 0.07 -0.10 0.08 | 0.17 0.00 | -0.81 -0.94", "O2 | 0.31 0.25 1.69 | 0.03 0.04 0.01 | 0.17 0.00 | -0.84 -0.95", "O3 | -1.47 -2.31 -1.28 | 0.02 0.00 -0.01 | 0.00 0.00 | -1.39 -1.40", "O4 | -1.85 -2.35 1.41 | 0.00 0.00 0.00 | 0.00 0.00 | -1.39 -1.40", "O5 | -2.29 0.37 1.23 | -0.01 0.00 -0.02 | 0.01 0.00 | -1.41 -1.41", "Hf1 | 2.35 1.89 -0.20 | -0.05 -0.06 0.03 | 0.02 0.00 | 2.74 2.75", "Hf2 | -0.34 1.45 -2.55 | -0.01 -0.01 0.02 | 0.00 0.00 | 2.76 2.75", "O7 | 2.94 0.39 1.20 | 0.04 -0.01 0.01 | 0.02 0.00 | -1.38 -1.38", "O8 | 1.40 2.38 -2.01 | -0.01 -0.01 0.00 | 0.00 0.00 | -1.37 -1.38", "O9 | 0.86 -0.10 -3.07 | 0.00 -0.01 0.00 | 0.00 0.00 | -1.36 -1.36", "O10 | 0.98 3.21 0.50 | -0.01 0.00 0.01 | 0.00 0.00 | -1.35 -1.36", "Hf3 | 1.89 -1.20 2.45 | -0.05 0.04 -0.06 | 0.01 0.00 | 2.74 2.76", "Hf4 | 2.28 -3.49 -0.37 | -0.02 0.05 0.02 | 0.00 0.00 | 2.77 2.77"]}, "curves_in_HSE06": {"columns": "x | Q in u½Å | the cell's energy in eV above its own minimum, of N_O–Sc_Hf(+3) | of N_O–Sc_Hf(+2). Brackets mark a point that the curve leaves out, as one charge's electrons are changing their state there or before it, and a dash one that wasn't obtained.", "points": ["-1.60 | -4.23 | 2.577 | 6.802", "-1.15 | -3.04 | 1.385 | 4.966", "-0.74 | -1.96 | 0.592 | 3.402", "-0.35 | -0.93 | 0.137 | 2.121", "0.00 | 0.00 | 0.000 | 1.183", "0.25 | 0.66 | 0.070 | 0.674", "0.50 | 1.32 | 0.279 | 0.303", "0.75 | 1.98 | 0.626 | 0.076", "1.00 | 2.64 | 1.103 | 0.000", "1.34 | 3.53 | (1.836) | 0.143", "1.69 | 4.47 | – | 0.603", "2.05 | 5.42 | – | 1.402", "2.43 | 6.42 | – | 2.600"]}, "host_crystal": {"primitive_cell_Å": ["5.1136 0.0000 -0.0068", "0.0000 5.1816 0.0000", "-0.8647 0.0000 5.2237"], "supercell_matrix": [[-1, 2, -1], [1, 2, 1], [2, -1, -1]], "nearest_image_Å": 12.4, "means_over_directions_in_r²SCAN": {"optical_permittivity": 4.55, "static_permittivity": 17.6, "mean_longitudinal_optical_phonon_meV": 83}, "masses_of_one_band_and_valley_in_HSE06": {"electron": {"density_of_states": 1.6, "harmonic_mean": 1.3}, "hole": {"density_of_states": 3.1, "harmonic_mean": 2.7}}}, "notes_on_the_results": {"notes_with_values_in_HSE06_unless_they_name_another_method": ["This N_O–Sc_Hf(+3) lies 0.21 eV above the lowest that was found at that charge, and so is metastable. The level between the two charges' lowest states is at 1.50 eV from the valence band's edge.", "In N_O–Sc_Hf(+3), N has left its site.", "In the search for starts N_O–Sc_Hf(+2) had another spin within 0.1 eV, so its spin is undecided.", "In r²SCAN the search's lowest N_O–Sc_Hf(+2) had a net spin of 2 μB, but that method's values here are at HSE06's spin."]}, "run_times": ["HSE06 relaxation and search for lower electronic states in our DFT code, 4 runs (144 atoms): 33 to 42 s each on one H100.", "HSE06 in our DFT code: both charges' relaxations, the points of both curves, and the searches for lower electronic states (144 atoms): 217 s on one H100.", "HSE06 relaxation of the perfect supercell, and band edges in the primitive cell, in our DFT code (144 atoms): 19 s on one H200.", "HSE06 electron–phonon couplings with the band edges in our DFT code (144 atoms): 172 s on one H100.", "DD-r²SCAN in our DFT code: both charges' relaxations, the points of both curves, and the searches for lower electronic states (144 atoms): 260 s on one H100.", "DD-r²SCAN relaxation of the perfect supercell, and band edges in the primitive cell, in our DFT code (144 atoms): 17 s on one H200.", "HISS in our DFT code: both charges' relaxations, the points of both curves, and the searches for lower electronic states (144 atoms): 303 s on one H100.", "HISS relaxation of the perfect supercell, and band edges in the primitive cell, in our DFT code (144 atoms): 49 s on one H200.", "r²SCAN in our DFT code: both charges' relaxations, the points of both curves, and the searches for lower electronic states (144 atoms): 1,267 s on 32 vCPUs (AMD EPYC 9755).", "r²SCAN relaxation of the perfect supercell, and band edges in the primitive cell, in our DFT code (144 atoms): 20 s on 32 vCPUs (AMD EPYC)."]}